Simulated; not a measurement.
{"title": "Ga dissolved in HfN", "series": ["Ga in conducting nitrides, between the sites", "Ga in conducting nitrides, on a metal's site", "Ga in conducting nitrides, on a non-metal's site", "Guests in HfN, between the sites", "Guests in HfN, on the Hf site", "Guests in HfN, on the N site"], "method": "Plane-wave PAW DFT in our DFT code, in a neutral periodic cell of the ideal crystal, of fixed size, at 0 K, with no zero-point energy or spin–orbit coupling. The learned potentials PET-MAD-S 1.6 and PET-OMat-S 1.0 proposed starting structures, and give none of the values. r²SCAN relaxed them with quicker settings: a 2×2×2 k-mesh, a smearing of 0.2 eV, coarser grids, larger cores for a host's late metals, and plane waves that fade out around 390 eV. r²SCAN's energies are single points at those structures, on a 6×6×6 mesh (interpolated from a coarser one) with that cutoff at 510 eV and a search for lower electronic and magnetic states, and are extrapolated from a smearing of 0.1 eV to none. PBEsol, RPBE and optB86b-vdW gave single points on the coarse mesh, with spin only where r²SCAN has moments and with those structures stretched to each one's own lattice, and take r²SCAN's correction for the mesh.", "definitions": "A solution energy is that of putting one guest atom in the crystal, and is positive where that costs energy. The guest comes from orthorhombic (α) Ga. A removed host atom goes to a reservoir at either of two limits. Each is where the host meets that pure element (hexagonal close-packed Hf; N₂ gas) or, if that comes first, where the other element's vacancies cost nothing. Each method has its own limits, which are named as in r²SCAN. These are outer bounds, which ignore antisites, the host's other compounds and any that the guest would form. A relaxation volume is by how much the defect would swell a free crystal, from the cell's pressure. The strain energy is roughly what that swelling would take off the solution energy, and hasn't been taken off. A route's highest saddle includes the making of any vacancy, and so is its activation energy in equilibrium, along its easiest direction. Routes and sites that aren't listed aren't compared, and may be lower.", "known_errors": "These solution energies haven't been checked against measurements. Interstitials' barriers in compounds haven't been checked against measurements. In compounds, activation energies were on average 51% off the measured ones, and 9 of 10 were too high. That misses our mark for the values. In tests, a final mesh 1.6 times as dense moved 9 solution energies by 0.03 eV on average (0.9% of their size, and 0.06 eV at most). Cells of twice the size moved 15 solution energies by 0.05 eV on average (1.4% of their size, and 0.19 eV at most). VASP in our DFT code's place moved 9 solution energies by 0.01 eV on average (0.3% of their size, and 0.03 eV at most).", "doubts": ["Some of these results are doubtful; see the notes after them."], "host": {"name": "HfN", "structure": "rock salt", "space_group": "Fm-3m (225)", "r²SCAN lattice constants, Å": [4.526, 4.526, 4.526], "r²SCAN bulk modulus, GPa": 282, "supercell": "128 sites, at least 12.8 Å from their images", "formation energy, eV per atom": {"r²SCAN": -1.88, "PBEsol": -1.88, "RPBE": -1.46, "optB86b-vdW": -1.88}, "r²SCAN mean Bader charges, e": {"Hf": 2.02, "N": -2.02}, "r²SCAN chemical potentials, in eV from the pure elements'": {"Hf-rich (where N vacancies cost nothing)": {"Hf": -0.43, "N": -3.33}, "N-rich (where Hf vacancies cost nothing)": {"Hf": -1.31, "N": -2.44}}}, "sites": {"on the Hf site": {"solution energy, eV": {"against pure Hf": {"r²SCAN": 4.35, "PBEsol": 4.38, "RPBE": 4.09, "optB86b-vdW": 4.37}, "Hf-rich (where N vacancies cost nothing)": {"r²SCAN": 3.92, "PBEsol": 4.04, "RPBE": 3.72, "optB86b-vdW": 4.05}, "N-rich (where Hf vacancies cost nothing)": {"r²SCAN": 3.03, "PBEsol": 2.14, "RPBE": 2.95, "optB86b-vdW": 2.39}}, "agreement": "r²SCAN, PBEsol, RPBE and optB86b-vdW put its value against pure Hf from 4.09 to 4.38 eV, a spread of 7% of r²SCAN's value.", "in r²SCAN": {"guest's nearest atoms' distances, Å": {"N": [2.19, 2.19, 2.19, 2.19, 2.19, 2.19]}, "guest's Bader charge, e": 1.59, "guest's Bader volume, Å³": 8.4, "guest's moment, μB": 0.0, "relaxation volume, Å³": -2.2, "those distances in the perfect crystal, Å": {"N": [2.26, 2.26, 2.26, 2.26, 2.26, 2.26]}, "guest's distance from the site, Å": 0.0, "largest move of a host atom, Å": 0.08, "strain energy of the fixed cell, eV": 0.0, "atoms around the guest (x y z from it, Å)": "N 0.00 0.00 -2.19; N 0.00 2.19 0.00; N 0.00 -2.19 0.00; N 2.19 0.00 0.00; N -2.19 0.00 0.00; N 0.00 0.00 2.19; Hf 0.00 2.26 -2.26; Hf 2.26 0.00 -2.26; Hf -2.26 2.26 0.00; Hf 2.26 -2.26 0.00; Hf 0.00 -2.26 2.26; Hf -2.26 0.00 2.26; Hf 2.27 2.27 0.00; Hf 0.00 -2.27 -2.27; Hf -2.27 0.00 -2.27; Hf -2.27 -2.27 0.00; Hf 0.00 2.27 2.27; Hf 2.27 0.00 2.27"}}, "on the N site": {"solution energy, eV": {"against pure N": {"r²SCAN": 6.82, "PBEsol": 6.91, "RPBE": 6.09, "optB86b-vdW": 6.88}, "Hf-rich (where N vacancies cost nothing)": {"r²SCAN": 3.49, "PBEsol": 3.5, "RPBE": 3.54, "optB86b-vdW": 3.44}, "N-rich (where Hf vacancies cost nothing)": {"r²SCAN": 4.38, "PBEsol": 5.4, "RPBE": 4.31, "optB86b-vdW": 5.09}}, "agreement": "r²SCAN, PBEsol, RPBE and optB86b-vdW put its value against pure N from 6.09 to 6.91 eV, a spread of 12% of r²SCAN's value.", "in r²SCAN": {"guest's nearest atoms' distances, Å": {"Hf": [2.41, 2.41, 2.41, 2.41, 2.41, 2.41]}, "guest's Bader charge, e": -1.8, "guest's Bader volume, Å³": 18.0, "guest's moment, μB": 0.0, "relaxation volume, Å³": 14.6, "those distances in the perfect crystal, Å": {"Hf": [2.26, 2.26, 2.26, 2.26, 2.26, 2.26]}, "guest's distance from the site, Å": 0.0, "largest move of a host atom, Å": 0.15, "strain energy of the fixed cell, eV": 0.13, "atoms around the guest (x y z from it, Å)": "Hf 2.41 0.00 0.00; Hf 0.00 -2.41 0.00; Hf -2.41 0.00 0.00; Hf 0.00 0.00 2.41; Hf 0.00 2.41 0.00; Hf 0.00 0.00 -2.41; N 2.30 2.30 0.00; N -2.30 0.00 -2.30; N 0.00 2.30 2.30; N 0.00 -2.30 -2.30; N 2.30 -0.01 2.30; N -2.30 -2.30 0.00; N -2.30 2.30 0.00; N 2.30 0.00 -2.30; N 0.00 -2.30 2.30; N -2.30 0.00 2.30; N 0.00 2.30 -2.30; N 2.30 -2.30 0.00"}}, "added, as an interstitial": {"solution energy, eV": {"r²SCAN": 8.43, "PBEsol": 8.66, "RPBE": 8.14, "optB86b-vdW": 8.51}, "agreement": "r²SCAN, PBEsol, RPBE and optB86b-vdW put it from 8.14 to 8.66 eV, a spread of 6% of r²SCAN's value.", "in r²SCAN": {"form": "The guest is on a site of N, 0.1 Å from its centre. An atom of N lies off the sites, 1.84 Å from the guest.", "guest's nearest atoms' distances, Å": {"N": [1.84]}, "guest's Bader charge, e": -1.02, "guest's Bader volume, Å³": 15.6, "guest's moment, μB": 0.0, "relaxation volume, Å³": 24.2, "atoms around the guest (x y z from it, Å)": "N -1.06 1.06 1.06; Hf 2.40 0.06 0.06; Hf -0.06 -2.40 0.06; Hf -0.06 0.06 -2.40; Hf -0.01 0.02 2.49; Hf -0.01 2.50 0.02; Hf -2.50 0.02 0.02; N 2.24 0.06 -2.24; N 2.24 -2.24 0.06; N -0.06 -2.24 -2.24; N -0.06 -2.24 2.37; N -2.37 -2.24 0.07; N -0.06 2.37 -2.24; N -2.37 0.07 -2.24; N 2.24 2.37 0.06; N 2.24 0.06 2.37", "strain energy of the fixed cell, eV": 0.35}}}, "compared": {"Hf-rich (where N vacancies cost nothing)": {"lowest of these sites": {"r²SCAN": "N site", "PBEsol": "N site", "RPBE": "N site", "optB86b-vdW": "N site"}, "each route's highest saddle over the guest on its lowest site, or in a pair with a vacancy where that lies lower, eV": {"as an interstitial": {"r²SCAN": 8.76, "PBEsol": 8.87, "RPBE": 8.11, "optB86b-vdW": 8.72}, "by Hf vacancies": {"r²SCAN": 4.67, "PBEsol": 6.16, "RPBE": 4.0, "optB86b-vdW": 5.8}, "by N vacancies": {"r²SCAN": 3.43, "PBEsol": 3.55, "RPBE": 3.26, "optB86b-vdW": 3.47}}, "such a pair's depth under the lowest site, with its vacancy paid for and with no clusters, eV": {"on N sites": {"r²SCAN": 0.22, "PBEsol": 0.24, "RPBE": 0.21, "optB86b-vdW": 0.24}}, "lowest of these routes": {"r²SCAN": "by N vacancies", "PBEsol": "by N vacancies", "RPBE": "by N vacancies", "optB86b-vdW": "by N vacancies"}}, "N-rich (where Hf vacancies cost nothing)": {"lowest of these sites": {"r²SCAN": "Hf site", "PBEsol": "Hf site", "RPBE": "Hf site", "optB86b-vdW": "Hf site"}, "each route's highest saddle over the guest on its lowest site, or in a pair with a vacancy where that lies lower, eV": {"as an interstitial": {"r²SCAN": 9.25, "PBEsol": 10.24, "RPBE": 8.69, "optB86b-vdW": 9.75}, "by Hf vacancies": {"r²SCAN": 3.4, "PBEsol": 3.74, "RPBE": 3.05, "optB86b-vdW": 3.51}, "by N vacancies": {"r²SCAN": 5.7, "PBEsol": 8.72, "RPBE": 5.38, "optB86b-vdW": 7.82}}, "such a pair's depth under the lowest site, with its vacancy paid for and with no clusters, eV": {"on Hf sites": {"r²SCAN": 0.25, "PBEsol": 0.24, "RPBE": 0.2, "optB86b-vdW": 0.22}}, "lowest of these routes": {"r²SCAN": "by Hf vacancies", "PBEsol": "by Hf vacancies", "RPBE": "by Hf vacancies", "optB86b-vdW": "by Hf vacancies"}}}, "notes_on_the_results": {"doubts": ["The route as an interstitial has doubts, which its own record lists."]}, "run_times": ["r²SCAN relaxation of the perfect supercell, in our DFT code (128 atoms): 129 s on 16 vCPUs (AMD EPYC).", "r²SCAN single points at the full cutoff, on the fine mesh with a search for lower electronic states, and on the coarse mesh, in our DFT code, 8 runs (128 to 129 atoms): 49 to 63 s each on one H100.", "single points in PBEsol, RPBE, optB86b-vdW, in our DFT code (128 atoms): 206 s on 8 vCPUs (AMD EPYC).", "relaxations of a reference crystal or molecule in each functional, in our DFT code, 8 runs (2 to 8 atoms): 8 to 79 s each on 8 vCPUs (AMD EPYC).", "a search for single sites' forms with the learned potential PET-OMat-S 1.0, which only proposes structures, 2 runs (128 atoms): 59 to 65 s each on 4 vCPUs (Intel Xeon).", "r²SCAN relaxations of one site, in our DFT code, 2 runs (128 atoms): 192 to 209 s each on 8 vCPUs (AMD EPYC 9755).", "single points in PBEsol, RPBE, optB86b-vdW, in our DFT code, 3 runs (128 to 129 atoms): 13 to 60 s each on one H100.", "a search for forms and paths with the learned potential PET-OMat-S 1.0, which only proposes structures (129 atoms): 1,135 s on 8 vCPUs (Intel Xeon).", "a stretch of the search for the lowest path, which is many r²SCAN relaxations and elastic bands, in our DFT code, 2 runs (129 atoms): 302 to 420 s each on one H100.", "a search for forms and paths with the learned potential PET-MAD-S 1.6, which only proposes structures (129 atoms): 4,049 s on 8 vCPUs (Intel Xeon)."]}